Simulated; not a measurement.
{"material": "amorphous SiO₂/largely crystalline HfO₂ with an oxide layer of 75% Ac and 25% Ce", "family": "dipole layers between amorphous silica and largely crystalline hafnia", "design": {"dopant": "Ac", "codopant": "Ce", "share": 25}, "added_cations_1e14_per_cm2": {"Ac": 5.44, "Ce": 1.81}, "method": "Learned potentials made this structure. NEP89 quenched the two films, and PET-MAD relaxed them, and then, with every mass set to 25 u, melted the middle of the stack at 5000 K, held it at 3200 K for 4.5 ps, cooled it to 1400 K in 9 ps and then to 100 K, and relaxed it. r²SCAN at 500 eV (PAW, Γ point, dipole correction) then relaxed it for up to 12 steps, towards 0.12 eV/Å. Atoms tagged 0 stayed where the potentials put them, and those tagged 2 moved as one body. The undoped stacks' and crystalline oxides' values were calculated beforehand in the DFT code, with the same PAW files. A threshold shift is the vacuum step of a blank, which is the same stack with a layer of HfO₂, less this stack's.", "check_against_measurements": "This method missed its check: for six elements, differences between mean shifts were 0.32 V off, where 0.25 was allowed and predicting no change gives 0.44. That supports a large change's direction, and not its size. The other quantities are unchecked. No measured shift was compared for Ac. No measured shift was compared for Ce.", "limits": "There is no silicon channel, gate metal or fixed charge, and the layer was put at the interface by hand. The potentials have no explicit long-range electrostatics. PET-MAD's energies favour large dipoles more than r²SCAN's do, so it probably exaggerates differences between layers. The slab's free faces can set its gap. The melt's height is fixed by an assumed volume for each oxide, which the added thickness mostly repeats.", "note": "This is one small glass. Its step scatters from glass to glass by 0.6 to 1.2 V, depending on the layer, so only the mean of many is a prediction. A state's shares are as the DFT code divides it among the atoms, and another division would give other shares.", "zero_of_the_shifts": "The blank only adds HfO₂ to HfO₂, which should shift nothing, yet its vacuum step lies 0.26 ± 0.05 V from that of the stack with no layer, for an unknown cause. So the zero of these shifts is unsure by about that much, and those from the blank were mostly more negative than the measured ones.", "threshold_shift_of_all_cells_V": {"mean": -0.518, "standard_error": 0.067, "cells": 126, "mean_from_the_stack_with_no_layer": -0.249}, "r2SCAN": {"vacuum_step_hafnia_less_silica_eV": -1.283, "slab_gap_eV": 1.734, "highest_filled_state_shares": {"O": 0.96, "Si": 0.02, "Hf": 0.02, "Ac": 0.01, "Ce": 0.0}, "lowest_empty_state_shares": {"O": 0.04, "Si": 0.0, "Hf": 0.0, "Ac": 0.0, "Ce": 0.96}, "threshold_shift_V": 0.307, "largest_force_left_eV_per_angstrom": 0.407, "dopants": {"Ac": {"effective_coordination_number": 5.79, "oxygen_bond_angstrom": 2.539, "share_of_its_oxygens_on_Si": 0.23, "share_of_its_oxygens_on_Hf": 0.7}, "Ce": {"effective_coordination_number": 4.71, "oxygen_bond_angstrom": 2.221, "share_of_its_oxygens_on_Si": 0.22, "share_of_its_oxygens_on_Hf": 0.56}}, "Si_O_Si_bridges": 44, "oxygens_on_one_Si": 8, "O_O_bonds": 0}, "structure_from_the_learned_potentials": {"cell_angstrom": [10.5, 10.5, 30.0], "elements": "O O O O O O Si O Si Si Si O O O O O Si Si Si O O O O O O Si Si Si O O O Si O O O O Si O O O O Si O O O O Si Si O O Si Si O O Si O O O O O Si Si Si Si O O O Si O O O Si O O Hf O O Hf O Hf O O O Hf O Hf O O O O Hf O Hf Hf Hf Hf O O O O O O Hf O O O Hf O Hf O O O O Hf O O Hf Hf O O O Hf O O Hf O Hf O O O Hf Hf O O O Hf Hf O O O O Hf O O Ac O Ac O O O O Ac O O O Ce O Ac Ac O O O Ac O Ce", "tags": "101110011011010001010010011000100001011110010000100011110011111001010101211122122221221112212111211211222111121122221212211221122111221221112221111111111111111111111", "positions_angstrom": [[8.096, 2.312, 10.367], [5.072, 6.774, 6.621], [6.042, 5.664, 9.755], [8.003, 4.36, 11.932], [0.172, 8.396, 12.184], [7.881, 7.636, 6.284], [1.552, 8.604, 6.626], [3.944, 6.514, 10.811], [4.437, 5.38, 9.814], [4.148, 9.952, 6.459], [7.122, 9.725, 11.046], [2.112, 6.87, 12.554], [2.979, 3.093, 6.528], [3.24, 2.497, 12.448], [3.766, 5.393, 8.351], [9.77, 1.144, 8.716], [4.413, 2.364, 6.76], [3.615, 7.404, 12.089], [8.202, 1.289, 9.12], [4.05, 4.016, 10.531], [1.189, 4.68, 8.11], [5.832, 3.13, 6.452], [3.033, 3.384, 15.206], [2.469, 7.542, 7.491], [9.342, 5.638, 5.563], [0.744, 6.966, 11.679], [4.235, 10.283, 11.783], [9.357, 4.074, 6.01], [6.7, 7.83, 8.476], [0.802, 9.751, 7.49], [0.962, 6.678, 10.091], [0.252, 5.694, 8.971], [4.373, 0.968, 5.912], [9.897, 6.681, 7.971], [2.63, 5.498, 6.028], [6.558, 8.183, 10.958], [3.447, 0.871, 8.913], [0.309, 0.564, 12.436], [0.369, 9.859, 10.078], [5.893, 2.724, 11.668], [8.333, 6.56, 10.427], [7.42, 2.819, 6.732], [1.883, 1.278, 8.73], [4.73, 4.43, 13.236], [0.444, 3.66, 5.922], [4.423, 2.023, 8.348], [1.805, 4.212, 6.653], [0.62, 0.262, 8.729], [5.879, 10.383, 11.854], [3.784, 10.035, 8.052], [9.432, 7.019, 6.431], [6.34, 7.835, 6.898], [3.573, 8.854, 11.391], [9.887, 4.649, 9.895], [6.895, 7.037, 9.859], [8.651, 7.393, 15.192], [8.34, 2.939, 5.324], [7.462, 1.465, 7.665], [4.586, 7.421, 13.377], [3.77, 0.676, 10.495], [4.447, 3.371, 11.958], [9.052, 5.283, 11.119], [4.558, 3.693, 14.754], [3.541, 6.37, 7.076], [8.438, 3.956, 7.408], [7.413, 10.433, 9.614], [2.795, 9.296, 5.754], [7.487, 2.763, 11.817], [5.598, 9.187, 6.334], [8.583, 9.782, 11.742], [0.24, 7.899, 5.887], [10.223, 9.874, 11.589], [7.798, 3.173, 22.658], [3.693, 10.454, 13.32], [7.761, 6.721, 20.44], [8.446, 7.365, 18.593], [7.797, 10.174, 22.659], [3.959, 1.419, 23.155], [4.336, 2.649, 18.462], [1.294, 6.668, 24.25], [7.841, 1.421, 24.616], [10.326, 6.67, 22.857], [10.325, 3.17, 22.859], [6.51, 2.29, 21.158], [2.588, 4.919, 24.627], [1.294, 3.168, 24.251], [2.497, 7.318, 15.764], [3.618, 8.318, 20.944], [4.032, 10.079, 19.081], [7.841, 4.92, 24.614], [6.548, 3.168, 24.245], [2.022, 4.51, 19.412], [9.211, 4.919, 23.143], [3.332, 3.097, 20.133], [5.346, 0.779, 17.922], [2.654, 10.347, 20.441], [0.148, 1.418, 24.671], [8.818, 4.256, 18.131], [10.204, 8.518, 17.046], [5.402, 1.418, 24.676], [0.828, 6.793, 19.802], [1.216, 9.65, 19.347], [1.294, 10.168, 24.251], [0.147, 4.92, 24.673], [2.548, 6.672, 22.669], [3.883, 4.868, 21.073], [7.564, 1.897, 15.154], [8.975, 5.139, 20.997], [7.801, 8.605, 16.696], [10.324, 10.168, 22.86], [4.29, 0.097, 16.34], [1.846, 1.722, 20.188], [5.072, 10.168, 22.864], [6.548, 6.667, 24.244], [2.589, 1.422, 24.628], [5.401, 8.417, 24.676], [2.66, 6.398, 20.402], [9.211, 1.419, 23.143], [8.623, 1.488, 21.038], [2.546, 3.173, 22.668], [7.799, 6.672, 22.658], [5.099, 8.198, 19.33], [0.415, 5.479, 15.868], [2.589, 8.421, 24.625], [3.96, 8.418, 23.154], [6.463, 3.769, 20.116], [9.7, 3.983, 16.386], [5.401, 4.918, 24.676], [7.84, 8.42, 24.613], [9.075, 10.127, 18.808], [10.241, 8.268, 19.112], [7.918, 10.101, 20.399], [0.147, 8.417, 24.673], [5.072, 3.168, 22.864], [7.926, 2.006, 13.148], [6.548, 10.167, 24.245], [9.212, 8.418, 23.143], [5.593, 2.471, 14.767], [6.457, 0.834, 19.774], [6.131, 6.39, 19.343], [5.073, 6.668, 22.862], [3.959, 4.918, 23.155], [2.546, 10.174, 22.669], [4.342, 1.556, 21.117], [10.271, 3.452, 19.871], [3.609, 6.851, 18.707], [2.546, 5.121, 16.941], [8.136, 10.387, 15.877], [6.104, 7.88, 15.771], [9.631, 2.147, 15.459], [7.81, 4.054, 15.525], [6.433, 4.326, 17.815], [5.006, 4.942, 15.76], [1.408, 9.829, 15.255], [10.124, 5.88, 12.217], [3.888, 8.951, 15.196], [6.572, 8.528, 20.697], [0.057, 0.513, 17.036], [1.836, 1.475, 13.903], [0.579, 2.949, 17.504], [6.277, 9.303, 18.023], [9.152, 8.39, 20.948], [6.647, 6.203, 14.219], [6.79, 1.926, 17.131], [0.41, 7.711, 15.137]]}, "structure_after_r2SCAN": {"cell_angstrom": [10.5, 10.5, 30.0], "elements": "O O O O O O Si O Si Si Si O O O O O Si Si Si O O O O O O Si Si Si O O O Si O O O O Si O O O O Si O O O O Si Si O O Si Si O O Si O O O O O Si Si Si Si O O O Si O O O Si O O Hf O O Hf O Hf O O O Hf O Hf O O O O Hf O Hf Hf Hf Hf O O O O O O Hf O O O Hf O Hf O O O O Hf O O Hf Hf O O O Hf O O Hf O Hf O O O Hf Hf O O O Hf Hf O O O O Hf O O Ac O Ac O O O O Ac O O O Ce O Ac Ac O O O Ac O Ce", "tags": "101110011011010001010010011000100001011110010000100011110011111001010101211122122221221112212111211211222111121122221212211221122111221221112221111111111111111111111", "positions_angstrom": [[8.136, 2.361, 10.314], [5.072, 6.774, 6.621], [6.079, 5.655, 9.75], [7.975, 4.429, 11.867], [0.199, 8.397, 12.185], [7.881, 7.636, 6.284], [1.552, 8.604, 6.626], [4.019, 6.614, 10.748], [4.46, 5.423, 9.799], [4.148, 9.952, 6.459], [7.115, 9.726, 11.066], [2.152, 6.841, 12.49], [2.979, 3.093, 6.528], [3.345, 2.5, 12.377], [3.766, 5.393, 8.351], [9.77, 1.144, 8.716], [4.413, 2.364, 6.76], [3.611, 7.47, 12.034], [8.202, 1.289, 9.12], [4.01, 4.058, 10.454], [1.189, 4.68, 8.11], [5.832, 3.13, 6.452], [3.01, 3.713, 14.949], [2.469, 7.542, 7.491], [9.342, 5.638, 5.563], [0.766, 6.962, 11.668], [4.201, 10.317, 11.769], [9.357, 4.074, 6.01], [6.7, 7.83, 8.476], [0.802, 9.751, 7.49], [0.963, 6.686, 10.074], [0.252, 5.694, 8.971], [4.373, 0.968, 5.912], [9.897, 6.681, 7.971], [2.63, 5.498, 6.028], [6.566, 8.171, 10.97], [3.447, 0.871, 8.913], [0.312, 0.572, 12.385], [0.356, 9.83, 10.052], [5.91, 2.764, 11.506], [8.373, 6.608, 10.389], [7.42, 2.819, 6.732], [1.883, 1.278, 8.73], [4.782, 4.6, 13.01], [0.444, 3.66, 5.922], [4.423, 2.023, 8.348], [1.805, 4.212, 6.653], [0.62, 0.262, 8.729], [5.855, 10.354, 11.876], [3.784, 10.035, 8.052], [9.432, 7.019, 6.431], [6.34, 7.835, 6.898], [3.481, 8.92, 11.344], [9.881, 4.646, 9.871], [6.91, 7.043, 9.855], [8.615, 7.913, 15.05], [8.34, 2.939, 5.324], [7.462, 1.465, 7.665], [4.591, 7.586, 13.306], [3.802, 0.704, 10.47], [4.487, 3.424, 11.856], [9.062, 5.313, 11.081], [4.555, 3.984, 14.561], [3.541, 6.37, 7.076], [8.438, 3.956, 7.408], [7.402, 10.453, 9.643], [2.795, 9.296, 5.754], [7.485, 2.834, 11.732], [5.598, 9.187, 6.334], [8.585, 9.74, 11.748], [0.24, 7.899, 5.887], [10.228, 9.869, 11.567], [7.491, 3.732, 22.462], [3.649, 10.498, 13.288], [7.468, 7.267, 20.279], [8.247, 7.795, 18.438], [7.49, 10.733, 22.463], [3.652, 1.978, 22.96], [4.128, 3.111, 17.988], [0.987, 7.227, 24.055], [7.534, 1.98, 24.42], [10.019, 7.229, 22.661], [10.018, 3.729, 22.663], [6.214, 2.752, 20.964], [2.281, 5.478, 24.431], [0.987, 3.727, 24.055], [2.484, 7.827, 15.513], [3.406, 8.876, 20.749], [3.813, 10.633, 18.833], [7.534, 5.479, 24.418], [6.241, 3.726, 24.049], [2.093, 5.073, 19.053], [8.904, 5.478, 22.947], [3.398, 3.671, 19.765], [5.156, 1.284, 17.622], [2.479, 10.935, 20.236], [-0.159, 1.978, 24.475], [8.749, 4.74, 17.909], [10.085, 8.926, 16.997], [5.095, 1.977, 24.48], [0.557, 7.099, 19.696], [0.955, 10.118, 19.323], [0.987, 10.726, 24.055], [-0.16, 5.479, 24.477], [2.241, 7.231, 22.473], [3.612, 5.458, 20.913], [7.543, 2.204, 15.064], [8.602, 5.631, 20.801], [7.75, 9.031, 16.62], [10.017, 10.727, 22.664], [4.162, 0.53, 16.053], [1.807, 2.308, 19.815], [4.765, 10.727, 22.668], [6.241, 7.226, 24.048], [2.282, 1.981, 24.432], [5.094, 8.976, 24.48], [2.493, 6.955, 20.149], [8.904, 1.978, 22.948], [8.357, 2.024, 20.831], [2.239, 3.732, 22.472], [7.492, 7.231, 22.462], [4.874, 8.761, 19.106], [0.324, 6.001, 15.637], [2.282, 8.98, 24.429], [3.654, 8.977, 22.958], [5.613, 4.097, 19.852], [9.645, 4.467, 16.168], [5.094, 5.477, 24.48], [7.533, 8.979, 24.417], [8.784, 10.482, 18.562], [10.048, 8.669, 19.018], [7.706, 10.647, 20.191], [-0.16, 8.976, 24.477], [4.765, 3.727, 22.668], [7.918, 2.092, 13.063], [6.241, 10.726, 24.05], [8.905, 8.977, 22.947], [5.583, 2.758, 14.66], [6.201, 1.319, 19.564], [5.873, 6.884, 19.194], [4.766, 7.226, 22.666], [3.652, 5.477, 22.959], [2.239, 10.734, 22.473], [4.119, 2.055, 20.928], [10.312, 4.243, 19.662], [3.373, 7.497, 18.452], [2.511, 5.492, 16.617], [7.988, 10.788, 15.733], [6.092, 8.154, 15.661], [9.552, 2.567, 15.393], [7.761, 4.532, 15.301], [6.372, 4.802, 17.573], [4.982, 5.276, 15.514], [1.082, 10.279, 15.263], [10.137, 5.88, 12.185], [4.116, 9.163, 15.127], [6.343, 9.095, 20.467], [0.0, 1.017, 17.093], [1.794, 1.693, 13.835], [0.583, 3.58, 17.279], [6.025, 9.762, 17.727], [8.909, 8.918, 20.778], [6.761, 6.492, 14.009], [6.738, 2.375, 17.028], [0.32, 8.254, 15.039]]}, "run_times": ["melt and quench of 2 cells with the learned potential PET-MAD, 64 runs (165 atoms): 2,107 to 7,137 s each on 4 vCPUs (AMD EPYC, Intel Xeon).", "r²SCAN relaxation, 128 runs (165 atoms): 450 to 18,720 s each on 16 vCPUs (AMD EPYC, Intel Xeon).", "HSE06 single point, 4 runs (165 atoms): 809 to 3,202 s each on 16 vCPUs (AMD EPYC, Intel Xeon)."]}